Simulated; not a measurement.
{"formula": "Zr2IrAl3", "space_group": "R-3m", "property": "orbital make-up of the electronic states", "method": {"name": "r²SCAN, with Löwdin's projections of the states", "program": "our DFT code", "known_error": "In our tests on 61 crystals, our DFT code and VASP agreed within 0.05 eV on a centre and 1 point on a share nine times in ten, but another choice of orbitals often changes a share by 10 to 60% of itself, and typically moves a centre by 0.1 eV, or by 0.3 for an early metal's d and 0.7 for a metal's p."}, "notes": ["Our DFT code projects the states on free atoms' orbitals, made orthogonal by Löwdin's method, and our own script averages over energy, so counts and shares are approximate.", "A shell's centre is the mean energy of the middle 80% of its filled states, over all its element's atoms, and its marks are the means around their 10% and 90% points. Its count includes its share of the bonds, so a formally empty shell has one too.", "Energies are from the Fermi level, and states are counted down to −12 eV, or −17 for Zr 4d and Al 3p. A shell may have gaps between its marks, so its centre is a mean and needn't be a level. Weight in a distant band can pull a mark far out, and the centre too.", "Densities of states are of both spins, and are converged to about 5%, except beside narrow peaks and in dips. Those at the Fermi level are averaged over about 0.1 eV, so beside a steep edge they take in its tail.", "The rest of the states lies in shells that aren't named, such as most elements' outer s, or in no orbital, as between the atoms. Most metals' empty p shells aren't projected on, so their neighbours' counts and shares take in part of that weight.", "These states are calculated without spin–orbit coupling, which would split Ir 5d."], "structure": {"cell": {"a": 5.277, "c": 12.694}, "sites": [["Zr", "6c", 0, 0, 0.371], ["Ir", "3a", 0, 0, 0], ["Al", "9d", 0.5, 0, 0.5]], "relaxed_in": "r²SCAN", "starting_structure": "a calculated one from the Alexandria database"}, "values": {"filled_shells": {"Zr 4d": {"electrons_per_atom": 3.1, "centre_eV": -1.83, "lower_mark_eV": -5.0, "upper_mark_eV": -0.2}, "Ir 5d": {"electrons_per_atom": 8.1, "centre_eV": -3.17, "lower_mark_eV": -4.9, "upper_mark_eV": -1.1}, "Al 3p": {"electrons_per_atom": 2.3, "centre_eV": -3.46, "lower_mark_eV": -7.3, "upper_mark_eV": -0.8}}, "states_at_the_fermi_level_per_eV_per_atom": 0.51, "mean_states_per_eV_per_atom_in_ranges_from_the_fermi_level": {"−1.5 to 0 eV": 0.7, "−0.3 to 0 eV": 0.71, "0 to 0.3 eV": 0.55, "0 to 1.5 eV": 0.51}, "shares_at_the_fermi_level_percent": {"Zr 4d": 59, "Al 3p": 16, "Ir 5d": 15, "the rest": 9}, "states_at_the_fermi_level_per_eV_per_atom_of_its_element": {"Zr 4d": 0.9, "Ir 5d": 0.46, "Al 3p": 0.17}}, "ground_state": {"method": "r²SCAN", "program": "our DFT code", "energy_above_hull_meV_per_atom": 20, "magnetic_order": "none"}, "notes_on_the_results": {"notes": ["Within 1.5 eV of the Fermi level the density of states, per eV and atom and averaged over about 0.1 eV, is highest (0.89) at −0.75 eV. It stays above half of that from −2.33 to +0.88 eV, which reaches beyond those 1.5 eV. Within 1.5 eV of the Fermi level it is lowest (0.32) at +1.40 eV.", "The remaining notes are on the crystal's structure and ground state.", "Another structure of this formula, one from Alexandria in space group P6_3/mmc, lies 10 meV per atom below the crystal."]}, "run_times": {"this_property": ["Our DFT code, r²SCAN single point with density of states (6 atoms, 8×8×8 k-mesh, 15×15×15 k-mesh for the density of states): 10 s on 16 vCPUs (AMD EPYC)."]}}